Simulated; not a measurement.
{"formula": "Pb2O3", "space_group": "Cmcm", "property": "quasiparticle band gap", "method": {"name": "G₀W₀ from r²SCAN, without phonons or spin–orbit coupling, but for the values that name the coupling", "program": "dft", "known_error": "In our tests on nine simple compounds of Tl, Pb or Bi, G₀W₀ from r²SCAN was 0.3 eV too wide on average with spin–orbit coupling."}, "notes": ["For the gap with spin–orbit coupling, each band edge is moved as the coupling moves it in r²SCAN.", "The DFT code gives the quasiparticle levels, and our own scripts extrapolate them in plane waves and k-points and interpolate them onto a denser mesh of k-points.", "Coordinates of k are in the reciprocal axes of the conventional cell."], "caution": "The crystal's structure or ground state is in some doubt; see the notes after the results.", "structure": {"cell": {"a": 3.341, "b": 11.045, "c": 8.15}, "sites": [["Pb", "4a", 0, 0, 0], ["Pb", "4c", 0, 0.2707, 0.25], ["O", "4c", 0, 0.9247, 0.25], ["O", "8f", 0, 0.3729, 0.5358]], "relaxed_in": "r²SCAN+rVV10", "starting_structure": "a calculated one from the Alexandria database"}, "values": {"band_gap_eV": 1.99, "gap_type": "indirect", "valence_top_at": "near k = (0.17, 0, 0)", "conduction_bottom_at": "zone-boundary point k = (0, 1, 0)", "least_direct_gap_eV": 2.19, "least_direct_gap_at": "zone-boundary point k = (0, 1, 0)", "numerical_error_eV": 0.06, "quasiparticle_weight_at_valence_top": 0.74, "quasiparticle_weight_at_conduction_bottom": 0.77, "gap_between_the_same_states_in_r²SCAN_eV": 1.28, "gap_between_the_same_states_with_bare_exchange_eV": 7.2, "band_gap_with_spin_orbit_eV": 1.98, "least_direct_gap_with_spin_orbit_eV": 2.17}, "ground_state": {"method": "r²SCAN+rVV10", "program": "dft", "energy_above_hull_meV_per_atom": 16, "band_gap_eV": 1.27, "band_gap_with_spin_orbit_eV": 1.25, "magnetic_order": "none"}, "notes_on_the_results": {"notes": ["G₀W₀ starts from r²SCAN without rVV10, whose gap on this structure is 1.28 eV.", "On 96 k-points, with the screening and the empty bands cut off at 100 eV, G₀W₀'s gap is an unconverged 1.91 eV. Extrapolating the mesh, from 48 and 96 points, changes that by −0.01 eV. Extrapolating the basis, by runs with harder PAW files and cutoffs of up to 260 eV on a coarser mesh, and by a remainder that is fitted to higher cutoffs in small cells, changes it by +0.10 eV. The numerical error is about ±0.06 eV, mostly from the basis.", "Spin–orbit coupling changes r²SCAN's gap by under 0.02 eV.", "The remaining notes are on the crystal's structure and ground state.", "The crystal lies 16 meV per atom above another structure of this formula, one from the Materials Project in space group P2_1/c."]}, "run_times": {"this_property": ["G₀W₀@r²SCAN quasiparticle energies with their ground state, 5 runs (10 atoms): from 10 s (6 k-points, 387 bands, 100 eV screening cutoff) to 57 s (6 k-points, 1,493 bands, 260 eV screening cutoff) on 4 vCPUs (AMD EPYC), summing to 2.4 min.", "G₀W₀@r²SCAN quasiparticle energies with their ground state (10 atoms, 96 k-points, 387 bands, 100 eV screening cutoff): 21 s on 16 vCPUs (AMD EPYC).", "r²SCAN+rVV10 single point with band energies, 2 runs (10 atoms, 81 k-points): 7 s (bands at 2 k-points) and 8 s (bands at 25 k-points) on 4 vCPUs (AMD EPYC).", "r²SCAN single point, 2 runs (10 atoms): 6 s (81 k-points) and 12 s (288 k-points) on 4 vCPUs (AMD EPYC).", "r²SCAN single point with band energies, 2 runs (10 atoms, 81 k-points): 7 s (bands at 15 k-points) and 13 s (bands at 102 k-points) on 4 vCPUs (AMD EPYC).", "r²SCAN+SOC single point with band energies (10 atoms, 81 k-points, with a search for the band edges over many further k-points): 9 s on 16 vCPUs (AMD EPYC).", "r²SCAN single point with band energies (10 atoms, 81 k-points, bands at 1 k-point): 5 s on 4 vCPUs (AMD EPYC).", "Together these used 21 vCPU-minutes."]}}